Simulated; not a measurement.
{"subject": "Diffusion of F along the coincidence interface of Mo(110) with Ru(0001)", "series": ["Solutes and the host's own atoms diffusing along the coincidence interface of Mo(110) with Ru(0001), in which the moving element changes", "Diffusion of F along interfaces of Mo (bcc), in which the liner or cap changes"], "method": "Plane-wave PAW r²SCAN, at a cutoff of 570 eV, with no spin–orbit coupling, zero-point energy, tunnelling or entropy. The periodic cell has 154 sites and one defect, 9.5 Å from its images. Its size is fixed, as are the atoms at its second interface, 13.3 Å away through the Mo and 8.7 Å on the other side. The perfect crystal's cell has 128 sites, and meshes that are about as dense. A learned potential proposed the defect's forms and the hops between them, some of several atoms at once, from 4.5 Å into the Mo, where heights are negative, to 1.0 Å beyond the interface. The guest wasn't tried on the sites of the Ru or inside that, where it may lie lower. An optimiser of ours then relaxed on r²SCAN's forces the forms that might be lowest, and the forms and saddles of the lowest routes, aiming at 0.03 eV/Å, on 4 k-points and with a Gaussian smearing of 0.25 eV. Those runs had no spin. Hops in which atoms pass from site to site in a ring round the cell were left out. Each relaxed hop was traced from end to end, in steps that move no atom by more than about 1 Å, so a short one may have no points but its ends and its top. No frequencies were calculated. Each energy is a single point on 24 k-points, with a search for lower electronic states, extrapolated from a smearing of 0.15 eV. There the program solves a few k-points and interpolates to the rest, and the search's trials take a coarser mesh. The other methods are such single points on r²SCAN's deciding structures, on 24 k-points, scaled to their own volume of Mo: PBEsol (510 eV, lengths × 0.9932) and RPBE (510 eV, lengths × 1.008). Lengths, charges and moments are r²SCAN's. A route is a chain of hops that carries F on without end, at least partly along the named direction, and its migration barrier is its highest point over that defect's lowest form. A guest and its vacancy or extra atom travel together, within about half the cell's width, so routes on which they part are left out. Each activation energy counts from the lowest state in its own cell, so where the interface binds the mover it can have a higher one than the crystal and still carry more. An activation energy adds the cost of forming that defect from the lowest state of F in the same cell, with the host's atoms taken from or given to the perfect crystal.", "known_errors": "In random cases without a gap, a second search, twice as hard and on another potential, changed the easiest direction's value by 0.03 eV on average (2% of the mean value), and by over 0.1 eV in 4 of 32, and the other direction's by 0.02 eV on average (1% of the mean value), and by over 0.1 eV in 3 of 32. In tests, mostly of metals' grain boundaries, a new search in a cell of about twice the area changed the easiest direction's value by 0.15 eV on average (8% of the mean value), and by over 0.1 eV in 7 of 12, and the other direction's by 0.13 eV on average (6% of the mean value), and by over 0.1 eV in 3 of 11. One ordered boundary or interface at 0 K isn't a real one, which is more disordered and has many routes.", "lab_check": "This sort missed its lab check, of activation energies along wires' interfaces. Differences between liners or caps were off by 0.39 eV, or 128% of their measured size. Real liners and caps are often amorphous, and ours are crystals.", "clean_interface": {"method": "r²SCAN", "surface_cells_of_wire_and_partner": [15, 16], "angle_between_their_shortest_lattice_vectors_deg": 24.7, "wire_strain_percent": 0, "partner_principal_strains_percent": [3.0, 0.9], "wire_thickness_A": 13.3, "partner_thickness_A": 8.6, "wire_atoms_in_a_full_layer": 15, "wire_atoms_added_at_the_interface": 0, "wires_outer_layers": [{"atoms": 15, "spacing_from_the_partners_first_layer_A": 2.27}], "pairs_across_the_interface": {"Mo-Ru": {"shortest_A": 2.43, "within_3.6_A": {"pairs_per_nm2": 51.3, "mean_A": 2.94}}}, "work_of_separation_J_m2": 4.95, "work_of_parting_one_layer_within_the_wire_J_m2": 5.99, "found_by": "learned potentials' searches over translations and the number of the wire's atoms, with the lowest forms relaxed in r²SCAN. The orientation and termination were chosen, and the interface was kept sharp."}, "in_the_perfect_crystal": [{"defect": "F on a site", "searched": {"PET-MAD": {"starts": 5, "forms": 1}, "r²SCAN": {"forms": 1}}, "forms": [{"form": "A", "F": {"neighbours_A": {"Mo": [2.16, 2.32, 2.32, 2.33, 2.33]}, "next_atom_beyond_those_A": 3.35, "Voronoi_volume_A3": 14.7, "from_the_nearest_Mo_site_A": 1.08, "Bader_charge_e": -0.79}, "over_the_lowest_form_eV": {"r²SCAN": 0.0}}], "lowest_form_over_the_lowest_state_of_F_here_eV": {"r²SCAN": 0.0, "PBEsol": 0.0, "RPBE": 0.0}}, {"defect": "F in place of Mo, with one Mo vacancy", "not_calculated": "The learned potential put this defect's forms, and any routes that it found, over 1 eV above another's."}, {"defect": "F as an interstitial", "searched": {"PET-MAD": {"starts": 18, "forms": 1, "paths": 12}, "r²SCAN": {"forms": 1, "paths": 4}}, "forms": [{"form": "A", "F": {"neighbours_A": {"Mo": [2.03, 2.03, 2.03, 2.04]}, "next_atom_beyond_those_A": 2.9, "Voronoi_volume_A3": 11.0, "Bader_charge_e": -0.82}, "over_the_lowest_form_eV": {"r²SCAN": 0.0}}], "lowest_form_over_the_lowest_state_of_F_here_eV": {"r²SCAN": 0.35, "PBEsol": 0.41, "RPBE": 0.51}, "main_hops": [{"hop": 1, "between_forms": ["A", "A"], "atoms_that_move_A": [["F", 1.58]], "F_at_the_top": {"neighbours_A": {"Mo": [1.99, 1.99, 2.07, 2.35, 2.36]}, "next_atom_beyond_those_A": 2.78, "Voronoi_volume_A3": 11.0, "Bader_charge_e": -0.83}, "top_over_its_two_ends_eV": {"r²SCAN": [0.22, 0.22]}, "top_over_the_lowest_form_eV": {"r²SCAN": 0.22}}], "lowest_route_in_any_direction": {"hops_in_a_repeat": 2, "repeat_A": 3.15, "highest_hop": 1, "migration_barrier_eV": {"r²SCAN": 0.22, "PBEsol": 0.24, "RPBE": 0.21}}}], "at_the_interface": [{"defect": "F on a site", "searched": {"PET-MAD": {"starts": 34, "forms": 19}, "r²SCAN": {"forms": 4}}, "forms": [{"form": "A", "F": {"height_A": -1.25, "neighbours_A": {"Mo": [2.16, 2.21, 2.32, 2.35]}, "next_atom_beyond_those_A": 2.73, "Voronoi_volume_A3": 14.7, "from_the_nearest_Mo_site_A": 0.9, "Bader_charge_e": -0.78}, "over_the_lowest_form_eV": {"r²SCAN": 0.0}}, {"form": "B", "F": {"height_A": -1.14, "neighbours_A": {"Mo": [2.18, 2.27, 2.37, 2.41], "Ru": [2.44]}, "next_atom_beyond_those_A": 3.16, "Voronoi_volume_A3": 15.0, "from_the_nearest_Mo_site_A": 1.3, "Bader_charge_e": -0.79}, "over_the_lowest_form_eV": {"r²SCAN": 0.14}}], "lowest_form_over_the_lowest_state_of_F_here_eV": {"r²SCAN": 0.0, "PBEsol": 0.0, "RPBE": 0.0}}, {"defect": "F in place of Mo, with one Mo vacancy", "not_calculated": "The learned potential put this defect's forms, and any routes that it found, over 1 eV above another's."}, {"defect": "F as an interstitial", "searched": {"PET-MAD": {"starts": 220, "forms": 86, "paths": 691}, "r²SCAN": {"forms": 17, "paths": 10, "further_tops_looked_at": 33}}, "forms": [{"form": "A", "F": {"height_A": -1.42, "neighbours_A": {"Mo": [2.06, 2.07, 2.1, 2.14]}, "next_atom_beyond_those_A": 2.9, "Voronoi_volume_A3": 12.0, "Bader_charge_e": -0.81}, "over_the_lowest_form_eV": {"r²SCAN": 0.0}}, {"form": "B", "F": {"height_A": -1.38, "neighbours_A": {"Mo": [2.06, 2.06, 2.11, 2.15]}, "next_atom_beyond_those_A": 2.86, "Voronoi_volume_A3": 12.1, "Bader_charge_e": -0.81}, "over_the_lowest_form_eV": {"r²SCAN": 0.06}}, {"form": "C", "F": {"height_A": -1.41, "neighbours_A": {"Mo": [2.08, 2.08, 2.1, 2.13]}, "next_atom_beyond_those_A": 2.79, "Voronoi_volume_A3": 11.9, "Bader_charge_e": -0.81}, "over_the_lowest_form_eV": {"r²SCAN": 0.11}}, {"form": "D", "F": {"height_A": -1.47, "neighbours_A": {"Mo": [2.09, 2.09, 2.1, 2.12]}, "next_atom_beyond_those_A": 2.93, "Voronoi_volume_A3": 12.0, "Bader_charge_e": -0.81}, "over_the_lowest_form_eV": {"r²SCAN": 0.13}}, {"form": "E", "F": {"height_A": -1.43, "neighbours_A": {"Mo": [2.06, 2.07, 2.09, 2.14]}, "next_atom_beyond_those_A": 2.83, "Voronoi_volume_A3": 12.0, "Bader_charge_e": -0.81}, "atoms_between_sites": ["F", "Mo"], "over_the_lowest_form_eV": {"r²SCAN": 0.27}}, {"form": "F", "F": {"height_A": -1.46, "neighbours_A": {"Mo": [2.07, 2.1, 2.1, 2.12]}, "next_atom_beyond_those_A": 2.94, "Voronoi_volume_A3": 12.0, "Bader_charge_e": -0.81}, "over_the_lowest_form_eV": {"r²SCAN": 0.29}}, {"form": "G", "F": {"height_A": -0.56, "neighbours_A": {"Ru": [2.04], "Mo": [2.04, 2.08, 2.11]}, "next_atom_beyond_those_A": 2.78, "Voronoi_volume_A3": 11.4, "Bader_charge_e": -0.79}, "over_the_lowest_form_eV": {"r²SCAN": 0.46}}], "lowest_form_over_the_lowest_state_of_F_here_eV": {"r²SCAN": 0.49, "PBEsol": 0.5, "RPBE": 0.65}, "main_hops": [{"hop": 1, "between_forms": ["E", "D"], "atoms_that_move_A": [["F", 1.55]], "F_at_the_top": {"height_A": -1.75, "neighbours_A": {"Mo": [2.1, 2.11, 2.12, 2.29, 2.44]}, "next_atom_beyond_those_A": 2.98, "Voronoi_volume_A3": 12.3, "Bader_charge_e": -0.82}, "top_over_its_two_ends_eV": {"r²SCAN": [0.33, 0.47]}, "top_over_the_lowest_form_eV": {"r²SCAN": 0.6}}, {"hop": 2, "between_forms": ["E", "C"], "atoms_that_move_A": [["F", 2.81]], "F_at_the_top": {"height_A": -1.83, "neighbours_A": {"Mo": [2.03, 2.05, 2.08, 2.37, 2.44]}, "next_atom_beyond_those_A": 2.9, "Voronoi_volume_A3": 11.8, "Bader_charge_e": -0.83}, "top_over_its_two_ends_eV": {"r²SCAN": [0.62, 0.78]}, "top_over_the_lowest_form_eV": {"r²SCAN": 0.89}}, {"hop": 3, "between_forms": ["F", "C"], "atoms_that_move_A": [["F", 3.29]], "F_at_the_top": {"height_A": -2.0, "neighbours_A": {"Mo": [2.06, 2.06, 2.1, 2.18]}, "next_atom_beyond_those_A": 2.48, "Voronoi_volume_A3": 11.4, "Bader_charge_e": -0.83}, "top": "A saddle that converged only to 0.21 eV/Å.", "top_over_its_two_ends_eV": {"r²SCAN": [0.7, 0.88]}, "top_over_the_lowest_form_eV": {"r²SCAN": 1.0}}, {"hop": 4, "between_forms": ["G", "A"], "atoms_that_move_A": [["F", 2.29]], "F_at_the_top": {"height_A": -1.77, "neighbours_A": {"Mo": [2.05, 2.08, 2.11, 2.34, 2.41]}, "next_atom_beyond_those_A": 2.87, "Voronoi_volume_A3": 11.8, "Bader_charge_e": -0.83}, "top_over_its_two_ends_eV": {"r²SCAN": [0.61, 1.07]}, "top_over_the_lowest_form_eV": {"r²SCAN": 1.07}}], "lowest_route_along_[-111]": {"hops_in_a_repeat": 6, "repeat_A": {"[-111]": 5.46, "[1-12]": 7.72}, "highest_hop": 4, "migration_barrier_eV": {"r²SCAN": 1.07, "PBEsol": 1.09, "RPBE": 1.01}}, "lowest_route_along_[1-12]": {"hops_in_a_repeat": 6, "repeat_A": {"[-111]": 5.46, "[1-12]": 7.72}, "highest_hop": 4, "migration_barrier_eV": {"r²SCAN": 1.07, "PBEsol": 1.09, "RPBE": 1.01}}}], "result": {"in the perfect crystal": {"carried_in_r²SCAN_by": "F as an interstitial", "activation_energy_eV": {"r²SCAN": 0.57, "PBEsol": 0.65, "RPBE": 0.71}}, "along [-111]": {"carried_in_r²SCAN_by": "F as an interstitial", "activation_energy_eV": {"r²SCAN": 1.56, "PBEsol": 1.59, "RPBE": 1.65}}, "along [1-12]": {"carried_in_r²SCAN_by": "F as an interstitial", "activation_energy_eV": {"r²SCAN": 1.56, "PBEsol": 1.59, "RPBE": 1.65}}, "segregation_energy_eV_negative_if_bound": {"r²SCAN": -1.46, "PBEsol": -1.34, "RPBE": -1.35}, "easiest_top_over_the_lowest_state_in_the_perfect_crystal_eV": {"r²SCAN": 0.1, "PBEsol": 0.25, "RPBE": 0.3}, "easiest_direction_less_the_perfect_crystal_eV": {"r²SCAN": 0.99, "PBEsol": 0.94, "RPBE": 0.94}, "agreement": "The methods agree on the sign. In r²SCAN, PBEsol and RPBE the activation energy is higher along the interface. They span 0.05 eV, or 5% of the largest.", "with_the_segregation_energy_counted": {"about": "That difference plus the segregation energy is the change in the activation energy of the flux of F, while it's dilute and in equilibrium with the perfect crystal. A strongly bound one soon fills its sites, and then gains less.", "easiest_direction_less_the_perfect_crystal_eV": {"r²SCAN": -0.47, "PBEsol": -0.4, "RPBE": -0.41}, "agreement": "The methods agree on the sign. In r²SCAN, PBEsol and RPBE that flux has a lower activation energy along the interface. They span 0.07 eV, or 15% of the largest."}, "log10_rates": {"about": "The common logarithm of (kT/h) exp(−E/kT), per second, with that activation energy as E. The prefactor is assumed, and entropies and correlation are left out, so it may be off by a few powers of ten.", "at_100_C": {"easiest direction": {"r²SCAN": -8.2, "PBEsol": -8.6, "RPBE": -9.4, "spread": 1.2}, "perfect crystal": {"r²SCAN": 5.2, "PBEsol": 4.1, "RPBE": 3.3, "spread": 1.9}}, "at_400_C": {"easiest direction": {"r²SCAN": 1.5, "PBEsol": 1.2, "RPBE": 0.8, "spread": 0.7}, "perfect crystal": {"r²SCAN": 8.9, "PBEsol": 8.3, "RPBE": 7.8, "spread": 1.1}}}}, "structures": {"of": "F as an interstitial, at the interface, relaxed in r²SCAN", "cell_A": [[-5.4571, -7.7175, 0.0], [11.8238, -2.5725, 0.0], [-0.0549, -0.0776, 21.9907]], "interface_at_z_A": 11.0, "symbols": "Mo Mo Mo Mo Mo Mo Mo Mo Mo Mo Mo Mo Mo Mo Mo Ru Ru Ru Ru Ru Ru Ru Ru Ru Ru Ru Ru Ru Ru Ru Ru Mo Mo Mo Mo Mo Mo Mo Mo Mo Mo Mo Mo Mo Mo Mo Mo Mo Mo Mo Mo Mo Mo Mo Mo Mo Mo Mo Mo Mo Mo Mo Mo Mo Mo Mo Mo Mo Mo Mo Mo Mo Mo Mo Mo Mo Mo Mo Mo Mo Mo Mo Mo Mo Mo Mo Mo Mo Mo Mo Mo Mo Mo Mo Mo Mo Mo Mo Mo Mo Mo Mo Mo Mo Mo Mo Ru Ru Ru Ru Ru Ru Ru Ru Ru Ru Ru Ru Ru Ru Ru Ru Ru Ru Ru Ru Ru Ru Ru Ru Ru Ru Ru Ru Ru Ru Ru Ru Ru Ru Ru Ru Ru Ru Ru Ru Ru Ru Ru Ru Ru Ru Ru Ru F", "lowest_form_A": [[-9.6, 2.37, 20.7], [1.36, 2.37, 20.7], [-6.78, 2.48, 20.73], [-7.78, 4.97, 20.73], [3.18, 4.98, 20.74], [-4.1, 2.36, 20.73], [-5.05, 4.92, 20.72], [-5.85, 7.53, 20.72], [4.89, 7.47, 20.71], [-1.38, 2.41, 20.74], [-2.33, 5.04, 20.72], [-3.19, 7.56, 20.73], [0.4, 4.86, 20.71], [-0.48, 7.5, 20.7], [2.23, 7.55, 20.7], [-4.12, 8.64, 18.44], [-11.72, 2.64, 18.4], [0.66, 8.27, 18.49], [-7.13, 1.98, 18.39], [-9.25, 3.71, 18.49], [0.15, 2.76, 18.44], [-2.31, 1.55, 18.52], [-4.58, 3.24, 18.42], [-6.79, 4.8, 18.42], [2.68, 3.8, 18.52], [-1.99, 4.21, 18.43], [-4.28, 6.01, 18.56], [-6.74, 7.57, 18.43], [3.0, 6.54, 18.44], [0.48, 5.59, 18.4], [-1.85, 7.04, 18.44], [-4.96, 8.9, 0.94], [0.49, 1.16, 0.94], [-2.23, 8.9, 0.94], [-8.6, 3.75, 0.94], [2.31, 3.74, 0.95], [-4.96, 1.17, 0.94], [-5.87, 3.75, 0.97], [-6.78, 6.32, 0.96], [4.13, 6.32, 0.95], [-2.24, 1.17, 0.95], [-3.15, 3.75, 0.96], [-4.05, 6.33, 0.96], [-0.42, 3.74, 0.95], [-1.32, 6.32, 0.94], [1.4, 6.31, 0.94], [-5.86, 7.61, 3.17], [5.04, 7.6, 3.16], [-3.14, 7.61, 3.16], [-9.51, 2.46, 3.17], [1.41, 2.46, 3.16], [-0.41, 7.6, 3.17], [-6.78, 2.46, 3.17], [-7.69, 5.04, 3.17], [3.23, 5.03, 3.17], [2.32, 7.6, 3.17], [-4.05, 2.46, 3.16], [-4.96, 5.04, 3.17], [-1.32, 2.46, 3.17], [-2.22, 5.04, 3.17], [0.5, 5.03, 3.16], [-6.76, 6.32, 5.4], [4.14, 6.32, 5.4], [-4.03, 6.32, 5.39], [-4.94, 8.89, 5.4], [0.51, 1.17, 5.38], [-1.31, 6.32, 5.38], [-2.22, 8.89, 5.39], [-8.59, 3.75, 5.39], [2.33, 3.75, 5.38], [1.42, 6.32, 5.39], [-4.95, 1.17, 5.39], [-5.86, 3.75, 5.38], [-2.23, 1.18, 5.38], [-3.13, 3.75, 5.39], [-0.41, 3.74, 5.39], [-7.67, 5.04, 7.62], [3.24, 5.03, 7.6], [-4.93, 5.04, 7.6], [-5.83, 7.58, 7.62], [5.01, 7.63, 7.53], [-2.22, 5.03, 7.62], [-3.11, 7.61, 7.6], [-9.46, 2.45, 7.61], [1.43, 2.46, 7.6], [0.5, 5.02, 7.6], [-0.4, 7.61, 7.61], [-6.75, 2.46, 7.59], [2.33, 7.6, 7.64], [-4.03, 2.46, 7.59], [-1.32, 2.46, 7.6], [-8.59, 3.75, 9.85], [2.39, 3.76, 9.86], [-5.86, 3.72, 9.81], [-6.66, 6.31, 9.84], [3.66, 6.08, 10.06], [-3.12, 3.78, 9.86], [-4.0, 6.26, 9.88], [-4.61, 8.75, 10.0], [0.64, 1.32, 9.81], [-0.39, 3.68, 9.84], [-1.37, 6.3, 9.86], [-2.08, 8.98, 9.84], [1.24, 6.31, 9.84], [-4.89, 1.16, 9.85], [-2.27, 1.28, 9.88], [-2.63, 8.4, 12.17], [-10.28, 2.48, 12.14], [2.25, 7.95, 12.04], [-5.57, 1.98, 12.14], [-7.67, 3.47, 12.15], [1.7, 2.54, 12.04], [-0.7, 1.42, 12.12], [-3.01, 2.95, 12.19], [-5.21, 4.69, 12.04], [-7.6, 6.23, 12.15], [-0.53, 4.28, 12.2], [-2.73, 5.7, 12.14], [-5.12, 7.37, 12.14], [-7.27, 9.0, 12.3], [2.0, 5.27, 12.17], [-0.22, 6.93, 12.12], [-4.17, 8.67, 14.25], [0.01, 0.05, 14.28], [0.66, 8.23, 14.25], [-7.11, 2.03, 14.24], [-9.31, 3.71, 14.24], [0.18, 2.75, 14.25], [-2.3, 1.55, 14.28], [-4.59, 3.22, 14.24], [-6.83, 4.81, 14.23], [2.67, 3.82, 14.29], [-2.08, 4.29, 14.27], [-4.33, 5.96, 14.27], [-6.64, 7.51, 14.28], [2.93, 6.58, 14.28], [0.44, 5.5, 14.27], [-1.84, 7.02, 14.25], [-2.57, 8.45, 16.31], [-10.2, 2.41, 16.31], [2.24, 8.0, 16.33], [-5.5, 1.93, 16.33], [-7.73, 3.51, 16.33], [1.77, 2.54, 16.32], [-0.73, 1.46, 16.35], [-3.01, 3.0, 16.35], [-5.23, 4.68, 16.3], [-7.55, 6.21, 16.36], [-0.46, 4.2, 16.34], [-2.75, 5.73, 16.34], [-5.06, 7.37, 16.34], [4.55, 6.45, 16.35], [2.04, 5.27, 16.35], [-0.26, 6.96, 16.31], [-11.9, 1.98, 9.57]], "top_of_the_easiest_route_A": [[-9.6, 2.37, 20.7], [1.36, 2.37, 20.7], [-6.78, 2.48, 20.73], [-7.78, 4.97, 20.73], [3.18, 4.98, 20.74], [-4.1, 2.36, 20.73], [-5.05, 4.92, 20.72], [-5.85, 7.53, 20.72], [4.89, 7.47, 20.71], [-1.38, 2.41, 20.74], [-2.33, 5.04, 20.72], [-3.19, 7.56, 20.73], [0.4, 4.86, 20.71], [-0.48, 7.5, 20.7], [2.23, 7.55, 20.7], [-4.12, 8.64, 18.44], [-11.72, 2.64, 18.4], [0.66, 8.27, 18.49], [-7.13, 1.98, 18.39], [-9.25, 3.71, 18.49], [0.15, 2.76, 18.44], [-2.31, 1.55, 18.52], [-4.58, 3.24, 18.42], [-6.79, 4.8, 18.42], [2.68, 3.8, 18.52], [-1.99, 4.21, 18.43], [-4.28, 6.01, 18.56], [-6.74, 7.57, 18.43], [3.0, 6.54, 18.44], [0.48, 5.59, 18.4], [-1.85, 7.04, 18.44], [-4.97, 8.95, 0.94], [0.49, 1.21, 0.94], [-2.23, 8.95, 0.94], [-8.61, 3.8, 0.94], [2.3, 3.79, 0.95], [-4.96, 1.22, 0.94], [-5.87, 3.8, 0.97], [-6.78, 6.37, 0.96], [4.12, 6.36, 0.96], [-2.24, 1.22, 0.95], [-3.15, 3.8, 0.95], [-4.06, 6.38, 0.96], [-0.42, 3.79, 0.96], [-1.32, 6.37, 0.94], [1.39, 6.36, 0.94], [-5.88, 7.7, 3.17], [5.04, 7.7, 3.17], [-3.15, 7.7, 3.16], [-9.51, 2.55, 3.16], [1.4, 2.55, 3.17], [-0.41, 7.7, 3.16], [-6.78, 2.56, 3.16], [-7.7, 5.14, 3.16], [3.22, 5.13, 3.16], [2.31, 7.7, 3.16], [-4.05, 2.56, 3.16], [-4.96, 5.13, 3.17], [-1.32, 2.55, 3.17], [-2.24, 5.13, 3.16], [0.49, 5.12, 3.16], [-6.78, 6.46, 5.39], [4.14, 6.47, 5.4], [-4.05, 6.46, 5.38], [-4.96, 9.03, 5.39], [0.5, 1.32, 5.4], [-1.33, 6.46, 5.37], [-2.22, 9.02, 5.36], [-8.59, 3.88, 5.38], [2.32, 3.89, 5.39], [1.41, 6.46, 5.38], [-4.96, 1.31, 5.37], [-5.87, 3.88, 5.38], [-2.22, 1.32, 5.38], [-3.14, 3.88, 5.38], [-0.42, 3.89, 5.38], [-7.69, 5.21, 7.62], [3.25, 5.22, 7.62], [-4.97, 5.2, 7.61], [-5.87, 7.77, 7.62], [5.0, 7.81, 7.62], [-2.26, 5.23, 7.59], [-3.15, 7.78, 7.62], [-9.41, 2.58, 7.5], [1.4, 2.72, 7.59], [0.5, 5.25, 7.56], [-0.41, 7.79, 7.59], [-6.77, 2.62, 7.58], [2.33, 7.81, 7.59], [-4.04, 2.64, 7.6], [-1.31, 2.66, 7.61], [-8.53, 4.05, 9.83], [2.36, 3.99, 9.86], [-5.92, 3.86, 9.84], [-6.75, 6.56, 9.88], [4.02, 6.57, 9.85], [-3.14, 3.97, 9.83], [-4.07, 6.4, 9.88], [-5.04, 8.71, 10.04], [0.32, 1.89, 10.17], [-0.45, 4.19, 9.78], [-1.39, 6.64, 9.84], [-2.17, 9.17, 9.85], [1.42, 6.56, 9.79], [-4.92, 1.32, 9.84], [-2.24, 1.47, 9.86], [-2.6, 8.32, 12.13], [-10.25, 2.35, 12.2], [2.27, 7.89, 12.0], [-5.56, 1.89, 12.16], [-7.69, 3.41, 12.15], [1.86, 2.45, 12.14], [-0.77, 1.26, 12.24], [-3.01, 2.9, 12.14], [-5.18, 4.63, 12.08], [-7.6, 6.08, 12.16], [-0.47, 4.0, 12.21], [-2.69, 5.63, 12.09], [-5.05, 7.29, 12.19], [-7.18, 8.85, 12.2], [2.0, 5.24, 12.13], [-0.16, 6.8, 12.09], [-4.13, 8.61, 14.27], [0.02, -0.07, 14.28], [0.68, 8.15, 14.22], [-7.1, 1.96, 14.24], [-9.29, 3.64, 14.28], [0.22, 2.64, 14.3], [-2.33, 1.52, 14.31], [-4.57, 3.16, 14.24], [-6.8, 4.74, 14.24], [2.69, 3.79, 14.29], [-2.07, 4.24, 14.25], [-4.29, 5.89, 14.28], [-6.64, 7.43, 14.28], [2.96, 6.52, 14.25], [0.45, 5.4, 14.23], [-1.82, 6.96, 14.23], [-2.55, 8.41, 16.31], [-10.19, 2.37, 16.33], [2.24, 7.95, 16.32], [-5.49, 1.89, 16.34], [-7.72, 3.47, 16.34], [1.79, 2.5, 16.34], [-0.73, 1.41, 16.35], [-3.0, 2.98, 16.35], [-5.21, 4.64, 16.31], [-7.54, 6.18, 16.36], [-0.46, 4.16, 16.34], [-2.73, 5.7, 16.34], [-5.05, 7.33, 16.35], [4.55, 6.4, 16.35], [2.05, 5.25, 16.34], [-0.25, 6.91, 16.29], [-10.5, 2.94, 9.23]]}, "run_times": ["search for forms and paths on the learned potential PET-MAD, 24 runs (127 to 155 atoms): 1 to 2,780 s each on 8 vCPUs (AMD EPYC, AMD EPYC 9755, Intel Xeon).", "search for forms and paths on the learned potential PET-MAD, 3 runs (153 to 155 atoms): 2 to 4,899 s each on 16 vCPUs (AMD EPYC 9755, Intel Xeon 6975P-C).", "force constants on the learned potential PET-MAD, from which DFT's optimiser starts, 13 runs (154 to 155 atoms): 63 to 260 s each on 8 vCPUs (AMD EPYC 9755).", "r²SCAN relaxations of forms, paths and saddles in the DFT code, 19 runs (154 to 155 atoms): 15 to 270 s each on one H100.", "r²SCAN single point, with a search for lower electronic states, in the DFT code, 14 runs (154 to 155 atoms): 71 to 98 s each on one H100.", "PBEsol stresses of the perfect crystal, for its lattice, in the DFT code (1 atoms): 5 s on 16 vCPUs (AMD EPYC).", "PBEsol single point, with a search for lower electronic states, in the DFT code, 5 runs (154 to 155 atoms): 32 to 49 s each on one H100.", "RPBE stresses of the perfect crystal, for its lattice, in the DFT code (1 atoms): 4 s on 16 vCPUs (AMD EPYC).", "RPBE single point, with a search for lower electronic states, in the DFT code, 5 runs (154 to 155 atoms): 34 to 50 s each on one H100.", "r²SCAN relaxations of forms, paths and saddles in the DFT code, 5 runs (128 to 129 atoms): 167 to 775 s each on 16 vCPUs (AMD EPYC).", "r²SCAN single point, with a search for lower electronic states, in the DFT code, 3 runs (128 to 129 atoms): 37 to 40 s each on one H200.", "PBEsol single point, with a search for lower electronic states, in the DFT code, 3 runs (128 to 129 atoms): 29 to 32 s each on one H200.", "RPBE single point, with a search for lower electronic states, in the DFT code, 3 runs (128 to 129 atoms): 16 to 25 s each on one H200.", "r²SCAN relaxations of forms, paths and saddles in the DFT code, in which at least one calculation stopped for want of memory, 5 runs: 123 to 433 s each on 8 vCPUs (AMD EPYC).", "r²SCAN relaxations of forms, paths and saddles in the DFT code (129 atoms): 398 s on 32 vCPUs (AMD EPYC).", "r²SCAN single point, with a search for lower electronic states, in the DFT code (128 atoms): 310 s on 16 vCPUs (AMD EPYC).", "PBEsol single point, with a search for lower electronic states, in the DFT code (128 atoms): 219 s on 16 vCPUs (AMD EPYC).", "RPBE single point, with a search for lower electronic states, in the DFT code (128 atoms): 174 s on 16 vCPUs (AMD EPYC)."]}